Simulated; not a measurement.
{"formula": "Cu4TiTe4", "space_group": "I-42m", "property": "second-order optical susceptibility", "method": {"name": "r²SCAN perturbation theory to third order, for the electrons at low frequency with the ions held", "program": "The DFT code, with our own scripts for the figures over directions", "known_error": "In our tests on CdTe, ZnGeP₂, GaAs and ZnO, whose gaps in r²SCAN are under 1.5 eV, the largest entries were 1.2, 1.2, 1.35 and 3.2 times those measured with infrared light (ZnO's by Zu et al., arXiv:2304.14532), and a smaller entry was far rougher."}, "notes": ["The response has local fields but no excitons, and keeps r²SCAN's own gap, which is about 1.1 eV on its k-mesh, though a mesh can miss the band edges.", "d is half of χ⁽²⁾, in Voigt's notation with x, y and z along a, b and c. Symmetry, and Kleinman's at low frequency, gives the entries that aren't listed, and all change sign in the inverted crystal.", "A powder's d is Kurtz and Perry's root mean square over orientations, which ignores phase matching. The largest d is a size, without its sign.", "Copper's filled 3d levels lie too high in r²SCAN, which often makes the gap far too narrow, so the electrons' response may be several times too large.", "A direction in square brackets is a lattice vector's.", "The values leave out spin–orbit coupling.", "The remaining notes are on the crystal's structure and ground state.", "r²SCAN puts Cu's and Ag's filled d levels too high, so such a compound's gap is typically 0.6 to 1.1 eV too narrow, and can close."], "values": {"powder_d_pm_per_V": 125, "largest_d_with_pump_and_harmonic_polarised_alike_pm_per_V": 170, "light_polarised_for_that_d": "along [221]", "d_pm_per_V": {"d14": -148}, "refractive_indices_for_light_polarised": {"across c": 3.423, "along c": 3.479}, "miller_ratio_pm_per_V": 0.098}, "structure": {"cell": {"a": 5.959, "c": 12.052}, "sites": [["Cu", "4c", 0, 0.5, 0], ["Cu", "4e", 0, 0, 0.2367], ["Ti", "2a", 0, 0, 0], ["Te", "8i", 0.2426, 0.2426, 0.3745]], "relaxed_in": "r²SCAN", "starting_structure": "a calculated one, made by putting other elements into a structure from the Materials Project or the Crystallography Open Database and relaxing it with the learned potential PET-OMat"}, "ground_state": {"method": "r²SCAN", "program": "dft", "energy_above_hull_meV_per_atom": 0, "magnetic_order": "none"}, "notes_on_the_results": {"notes": ["Miller's ratio is the powder's d over the cube of the mean linear susceptibility. The run bounds its own numerical error at 0.01 pm/V in an entry of d."]}, "run_times": {"this_property": ["r²SCAN DFPT Raman tensors and χ⁽²⁾ with their ground state (9 atoms, 4×4×4 k-mesh, 6×6×6 k-mesh for the density and further k-points of its own for the field's response): 2.1 min on 16 vCPUs (AMD EPYC)."]}}